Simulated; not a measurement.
{"formula": "Na4MnPu3Se8", "space_group": "R-3m", "property": "orbital make-up of the electronic states", "method": {"name": "r²SCAN+rVV10, with Löwdin's projections of the states", "program": "our DFT code", "known_error": "In our tests on 61 crystals, our DFT code and VASP agreed within 0.05 eV on a centre and 1 point on a share nine times in ten, but another choice of orbitals often changes a share by 10 to 60% of itself, and typically moves a centre by 0.1 eV, or by 0.3 for an early metal's d and 0.7 for a metal's p."}, "notes": ["Our DFT code projects the states on free atoms' orbitals, made orthogonal by Löwdin's method, and our own script averages over energy, so counts and shares are approximate.", "A shell's centre is the mean energy of the middle 80% of its filled states, over all its element's atoms, and its marks are the means around their 10% and 90% points. Its count includes its share of the bonds, so a formally empty shell has one too.", "Energies are from the Fermi level, and states are counted down to −12 eV, or −17 for Pu 6d and Se 4p. A shell may have gaps between its marks, so its centre is a mean and needn't be a level. Weight in a distant band can pull a mark far out, and the centre too.", "In reality the 5f states of Pu are much changed by spin–orbit coupling and by correlation, which are left out, so their figures are only a rough guide.", "Densities of states are of both spins, and are converged to about 5%, except beside narrow peaks and in dips. Those at the Fermi level are averaged over about 0.1 eV, so beside a steep edge they take in its tail.", "The rest of the states lies in shells that aren't named, such as most elements' outer s, or in no orbital, as between the atoms. Most metals' empty p shells aren't projected on, so their neighbours' counts and shares take in part of that weight.", "The d shell of Pu is wide enough to take in part of the neighbours' states, so its weight in the filled states and at the Fermi level can be too high.", "These states are calculated without spin–orbit coupling, which would split Se 4p.", "The remaining notes are on the crystal's structure and ground state.", "A partly filled 5f shell has several states in r²SCAN, and a calculation can end in one that is up to 0.1 eV per atom above the lowest, with another gap and another ranking of the magnetic orders.", "Without a U, r²SCAN+rVV10 can turn an insulating sulfide or selenide with moments into a metal, as r²SCAN did GaV₄S₈ in our tests, though most such metals had no gap in HSE06 either.", "r²SCAN+rVV10 can give a metal moments that are too large, or that the real one lacks, and can choose the wrong order."], "caution": "The crystal's structure or ground state is in some doubt; see the notes after the results.", "values": {"filled_shells": {"Mn 3d": {"electrons_per_atom": 5.3, "centre_eV": -3.23, "lower_mark_eV": -4.0, "upper_mark_eV": -1.5}, "Pu 6d": {"electrons_per_atom": 2.2, "centre_eV": null, "lower_mark_eV": null, "upper_mark_eV": -1.9}, "Pu 5f": {"electrons_per_atom": 5.2, "centre_eV": -1.27, "lower_mark_eV": -2.3, "upper_mark_eV": -0.3}, "Se 4p": {"electrons_per_atom": 4.7, "centre_eV": -2.57, "lower_mark_eV": -3.9, "upper_mark_eV": -1.3}}, "states_at_the_fermi_level_per_eV_per_atom": 0.55, "mean_states_per_eV_per_atom_in_ranges_from_the_fermi_level": {"−1.5 to 0 eV": 0.74, "−0.3 to 0 eV": 0.47, "0 to 0.3 eV": 0.19, "0 to 1.5 eV": 0.29}, "shares_at_the_fermi_level_percent": {"Pu 5f": 94, "Se 4p": 4, "Pu 6d": 1, "the rest": 1}, "states_at_the_fermi_level_per_eV_per_atom_of_its_element": {"Mn 3d": 0.022, "Pu 6d": 0.039, "Pu 5f": 2.73, "Se 4p": 0.045}}, "structure": {"cell": {"a": 8.254, "c": 20.451}, "sites": [["Na", "3a", 0, 0, 0], ["Na", "9e", 0.5, 0, 0], ["Mn", "3b", 0, 0, 0.5], ["Pu", "9d", 0.5, 0, 0.5], ["Se", "6c", 0, 0, 0.2467], ["Se", "18h", 0.1615, 0.8385, 0.5758]], "relaxed_in": "r²SCAN+rVV10", "starting_structure": "a calculated one from the Alexandria database"}, "ground_state": {"method": "r²SCAN+rVV10", "program": "our DFT code", "energy_above_hull_meV_per_atom": 5, "magnetic_order": "ferromagnetic", "kind_of_order_is_decided_in_this_method": false}, "notes_on_the_results": {"notes": ["Part of Pu 6d lies far down, among the s bands, which pull its lower mark down to −12.7 eV, and can pull its centre too, which comes out at −4.60 eV, so neither is given as a value.", "Within 1.5 eV of the Fermi level the density of states, per eV and atom and averaged over about 0.1 eV, is highest (1.53) at −1.40 eV. It stays above half of that from −2.98 to −0.88 eV, which reaches beyond those 1.5 eV. Unaveraged, it is under 0.002, as in a gap or a very light band, from about +1.10 to +1.35 eV.", "The remaining notes are on the crystal's structure and ground state.", "The ground state's moments on plutonium are the spins alone, without the orbital moments that spin–orbit coupling brings. The real moments on plutonium, and their order, may be quite different, or they may vanish.", "The magnetic order is undecided, since the lowest states are too close to rank with confidence.", "The ground state's Fermi level lies less than 0.1 eV below a gap of about 0.4 eV, with 1 hole between them for every 16 atoms. r²SCAN puts the filled 5f levels of plutonium too high and the empty ones too low, which can close a gap, and then makes its magnetic order unreliable."]}, "run_times": {"this_property": ["Our DFT code, r²SCAN+rVV10 single point with density of states (16 atoms, 6×6×6 k-mesh, 10×10×10 k-mesh for the density of states, spin-polarised): 5.6 min on 16 vCPUs (Intel Xeon)."]}}